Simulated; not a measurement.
{"formula": "Ti2FeGa3", "space_group": "P6_3/mmc", "property": "electric field gradients and quadrupole couplings", "method": {"name": "r²SCAN", "program": "dft", "known_error": "In our tests on 74 crystals, none a known magnet or with a U, 83 quadrupole couplings lay typically 10% from the measured ones, but small ones can be far off, and in four salts with nearly degenerate d orbitals Fe's Mössbauer splittings were mostly 1.6 to 3 times too large."}, "notes": ["The gradients are for atoms at rest. Vzz is the tensor's principal value of largest size. A coupling is the size of eQVzz/h, for the isotope's tabulated quadrupole moment Q (Stone, IAEA, INDC(NDS)-0833, 2021).", "The gradients are those of the magnetic state, whose order, uneven filling of the orbitals or slight distortion can give a site a gradient or an asymmetry that the structure's symmetry forbids. Where it makes a site's atoms differ, the largest is given. An NQR line leaves out the hyperfine field of that order, which would split it.", "The remaining notes are on the crystal's structure and ground state.", "r²SCAN puts the magnetic metals Cr, Fe and Co too low in energy beside many of their compounds, so one that has been made can seem unstable, most of all where that element is among its competing phases.", "A non-collinear magnetic order, of which none was calculated, may be lower.", "r²SCAN can give a metal moments that are too large, or that the real one lacks, and can choose the wrong order."], "caution": "Some of these results are doubtful; see the notes after them.", "structure": {"cell": {"a": 5.028, "c": 8.014}, "sites": [["Ti", "4f", "1/3", "2/3", 0.0586], ["Fe", "2a", 0, 0, 0], ["Ga", "6h", 0.8308, 0.6616, 0.25]], "relaxed_in": "r²SCAN", "starting_structure": "a calculated one from the Alexandria database"}, "values": {"sites": {"Ti": {"Vzz_1e21_V_per_m2": -0.2, "asymmetry": 0.77, "isotope": "49Ti", "quadrupole_coupling_size_MHz": 1.17, "highest_NQR_line_MHz": 0.235}, "Fe": {"Vzz_1e21_V_per_m2": -1.01, "asymmetry": 0.49}, "Ga": {"Vzz_1e21_V_per_m2": -7.28, "asymmetry": 0.17, "Vzz_axis": "along c", "isotope": "69Ga", "quadrupole_coupling_size_MHz": 30.1, "highest_NQR_line_MHz": 15.1}}}, "ground_state": {"method": "r²SCAN", "program": "dft", "energy_above_hull_meV_per_atom": 56, "magnetic_order": "antiferromagnetic"}, "notes_on_the_results": {"notes": ["By Löwdin's projections, Ga's p orbital along the axis of Vzz holds 1.05 electrons, and the two across it 0.79 each on average. These counts move charge from anions to cations, so they compare only between sites with like neighbours, and to about 0.03 electron. In our tests such counts followed large changes of a gradient, but not always those of about 10%.", "At Ti and Fe, a coarser mesh of k-points may change the gradient by up to a quarter, or by 0.04 × 10²¹ V/m² where it is small.", "The remaining notes are on the crystal's structure and ground state.", "In its magnetic order, a distortion strains the crystal by up to 0.2%, which is averaged out in the structure that is given."]}, "run_times": {"this_property": ["r²SCAN single point with electric field gradients, 2 runs (24 atoms, spin-polarised): 68 s (240 k-points) and 2.6 min (540 k-points) on 16 vCPUs (Intel Xeon).", "r²SCAN single point (24 atoms, 240 k-points, spin-polarised): 71 s on 16 vCPUs (AMD EPYC).", "Together these used 78 vCPU-minutes."]}}